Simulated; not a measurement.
{"formula": "TmAgS2", "space_group": "I4_1md", "property": "band gap", "method": {"name": "HSE06, without phonons or spin–orbit coupling", "program": "our DFT code", "known_error": "In our tests on 80 compounds of Cu or Ag, HSE06 missed the measured gap by 0.35 eV on average, and was usually too narrow."}, "notes": ["Real 4f levels can lie within the gap, and absorb light below it.", "Coordinates of k are in the reciprocal axes of the conventional cell.", "The remaining notes are on the crystal's structure and ground state.", "A real form can lie above another if it is made at high pressure or temperature. DFT can also misrank two forms, as r²SCAN puts rutile above anatase, and hcp Co above bcc.", "Tm is calculated as trivalent, with its 4f electrons held in the core, so their moment and levels are left out. Its PAW file is pslibrary's, regenerated with an added f projector that was set by agreement with VASP.", "Tm's empty 4f level may really lie below the conduction band, and narrow the gap."], "values": {"band_gap_eV": 1.89, "gap_type": "indirect", "valence_top_at": "zone-boundary point k = (0.5, 0.5, 0)", "conduction_bottom_at": "Γ", "least_direct_gap_eV": 3.2, "least_direct_gap_at": "Γ"}, "structure": {"cell": {"a": 5.354, "c": 11.871}, "sites": [["Ag", "4a", 0, 0, 0], ["Tm", "4a", 0, 0, 0.4624], ["S", "4a", 0, 0, 0.233], ["S", "4a", 0, 0, 0.6876]], "relaxed_in": "r²SCAN", "starting_structure": "a calculated one from the Materials Project"}, "ground_state": {"method": "r²SCAN", "program": "our DFT code", "energy_above_hull_meV_per_atom": 18, "band_gap_eV": 1.32, "magnetic_order_without_4f_moments": "none"}, "notes_on_the_results": {"notes": ["The remaining notes are on the crystal's structure and ground state.", "The crystal lies 18 meV per atom above another structure of this formula, one built by analogy in space group Pnma."]}, "run_times": {"this_property": ["Our DFT code, HSE06 single point with band energies (8 atoms, 5×5×5 k-mesh, bands at 4 k-points): 82 s on 16 vCPUs (AMD EPYC)."]}}